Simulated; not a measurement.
{"formula": "MgNbGe", "space_group": "P4/nmm", "property": "relaxed structure and formation energy", "method": {"name": "r²SCAN", "program": "dft", "known_error": "On alloys and other crystals with few anions or none in our tests, it missed measured formation enthalpies by 0.05 eV per atom and volumes by 1.5% on average. Its competing phases and elements may have used any of our builds. Put on one zero, their energies agreed within 0.13 meV per atom in nine of ten, but about one magnetic run in fifty ended in another state."}, "notes": ["A learned potential took the relaxation's first steps, and DFT finished it. No distortion of lower symmetry was looked for, except any that an order of spins or orbitals brings, so the crystal may be unstable against one.", "The hull is built from a list of measured and predicted phases of these elements, in the same method. Most of those were relaxed by a learned potential and then loosely by DFT, which in a few left the potential's cell as it was.", "In our tests the cohesive energies of 22 transition metals missed by 0.4 eV per atom on average, and a compound carries its elements' errors in proportion.", "The states at the Fermi level are averaged over about 0.1 eV.", "The formation energy is relative to hcp Mg, bcc Nb and diamond Ge.", "Our list of phases has no other structure of this formula, so none was compared."], "values": {"formation_energy_eV_per_atom": -0.362, "energy_above_hull_meV_per_atom": 75, "cohesive_energy_eV_per_atom": 4.37, "band_gap_eV": 0.0, "states_at_fermi_level_per_eV_per_atom": 0.37, "unenhanced_sommerfeld_coefficient_mJ_per_K2_per_mol_of_atoms": 0.86, "density_g_per_cm3": 5.63, "volume_Å3_per_atom": 18.67, "magnetic_order": "none", "dimensions_of_bonding": 3, "is_polar": false, "nearest_neighbours_Å": {"Mg–Ge": 2.73, "Nb–Ge": 2.75}, "neighbours": {"Mg": "5 Ge (1 at 2.73 and 4 at 2.87 Å) and 4 Nb at 3.13 Å", "Nb": "4 Ge at 2.75 Å, 4 Nb at 2.82 Å and 4 Mg at 3.13 Å", "Ge": "5 Mg (1 at 2.73 and 4 at 2.87 Å) and 4 Nb at 2.75 Å"}, "shortest_distances_of_other_pairs_Å": {"Mg–Mg": 3.58, "Ge–Ge": 3.99}, "lowest_mixture_of_other_formulas": [{"formula": "Nb5Ge3", "space_group": "I4/mcm", "share_of_atoms": 0.533, "formation_energy_eV_per_atom": -0.555, "structure_is_from": "Alexandria"}, {"formula": "Mg2Ge", "space_group": "Fm-3m", "share_of_atoms": 0.4, "formation_energy_eV_per_atom": -0.351, "structure_is_from": "the Materials Project"}, {"formula": "Mg", "share_of_atoms": 0.067}], "energy_above_that_mixture_meV_per_atom": 75}, "structure": {"origin_choice": 2, "cell": {"a": 3.99, "c": 7.034}, "sites": [["Mg", "2c", 0.25, 0.25, 0.3436], ["Nb", "2a", 0.75, 0.25, 0], ["Ge", "2c", 0.25, 0.25, 0.7314]], "relaxed_in": "r²SCAN", "before_relaxation": {"source": "a calculated one from the Alexandria database", "space_group": "P4/nmm", "origin_choice": 2, "cell": {"a": 4.017, "c": 7.057}, "sites": [["Mg", "2c", 0.25, 0.25, 0.3425], ["Nb", "2a", 0.75, 0.25, 0], ["Ge", "2c", 0.25, 0.25, 0.7309]]}}, "notes_on_the_results": {"notes": ["No lower state came from starting with parallel spins."]}, "run_times": {"relaxation_and_ground_state": ["The learned potential PET-MAD, first guess at the structure, which DFT may not use (6 atoms): 14 s on 4 vCPUs (AMD EPYC).", "r²SCAN single point, 5 runs (6 atoms): from 5 s (294 k-points, light settings) to 10 s (810 k-points) on 4 vCPUs (AMD EPYC), summing to 38 s.", "r²SCAN relaxation (6 atoms, 384 k-points, 6 steps): 13 s on 4 vCPUs (AMD EPYC).", "r²SCAN single point with band energies (6 atoms, 384 k-points, bands at 205 k-points): 12 s on 4 vCPUs (AMD EPYC).", "Together these used 5.1 vCPU-minutes."]}}